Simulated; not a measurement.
{"formula": "La2Ge9", "space_group": "Pmmn", "property": "electric field gradients and quadrupole couplings", "method": {"name": "r²SCAN", "program": "dft", "known_error": "In our tests on 74 crystals, 83 quadrupole couplings of various elements lay typically 10% from the measured ones, and within 25% four times in five, though small ones can be far off."}, "notes": ["The gradients are for atoms at rest. Vzz is the tensor's principal value of largest size. A coupling is the size of eQVzz/h, for the isotope's tabulated quadrupole moment Q (Stone, IAEA, INDC(NDS)-0833, 2021). A site's number counts its element's sites in the structure's order."], "caution": "Some of these results are doubtful; see the notes after them.", "structure": {"origin_choice": 2, "cell": {"a": 3.982, "b": 9.844, "c": 12.573}, "sites": [["La", "2a", 0.25, 0.25, 0.1174], ["La", "2a", 0.25, 0.25, 0.6273], ["Ge", "2a", 0.25, 0.25, 0.8713], ["Ge", "4e", 0.25, 0.5598, 0.231], ["Ge", "4e", 0.25, 0.5725, 0.5221], ["Ge", "4e", 0.25, 0.5766, 0.0311], ["Ge", "4e", 0.25, 0.5889, 0.718]], "relaxed_in": "r²SCAN", "starting_structure": "a guess, made by putting other elements into another crystal's structure, and relaxing or resizing it with learned potentials"}, "values": {"sites": {"La1": {"Vzz_1e21_V_per_m2": 3.5, "asymmetry": 0.64, "Vzz_axis": "along a", "isotope": "139La", "quadrupole_coupling_size_MHz": 17.4, "highest_NQR_line_MHz": 3.57}, "La2": {"Vzz_1e21_V_per_m2": 1.09, "asymmetry": 0.27, "Vzz_axis": "along b", "isotope": "139La", "quadrupole_coupling_size_MHz": 5.44, "highest_NQR_line_MHz": 1.16}, "Ge1": {"Vzz_1e21_V_per_m2": -25.0, "asymmetry": 0.01, "isotope": "73Ge", "quadrupole_coupling_size_MHz": 118, "highest_NQR_line_MHz": 19.7}, "Ge2": {"Vzz_1e21_V_per_m2": -6.76, "asymmetry": 0.88, "isotope": "73Ge", "quadrupole_coupling_size_MHz": 32.0, "highest_NQR_line_MHz": 4.99}, "Ge3": {"Vzz_1e21_V_per_m2": 5.45, "asymmetry": 0.93, "isotope": "73Ge", "quadrupole_coupling_size_MHz": 25.8, "highest_NQR_line_MHz": 3.99}, "Ge4": {"Vzz_1e21_V_per_m2": -9.56, "asymmetry": 0.51, "isotope": "73Ge", "quadrupole_coupling_size_MHz": 45.3, "highest_NQR_line_MHz": 7.39}, "Ge5": {"Vzz_1e21_V_per_m2": -8.25, "asymmetry": 0.89, "isotope": "73Ge", "quadrupole_coupling_size_MHz": 39.1, "highest_NQR_line_MHz": 6.08}}}, "ground_state": {"method": "r²SCAN", "program": "dft", "energy_above_hull_meV_per_atom": 73, "magnetic_order": "none"}, "notes_on_the_results": {"notes": ["At La2, a coarser mesh of k-points changes the gradient by 10%.", "At Ge1, Ge2, Ge3, Ge4 and Ge5, a coarser mesh of k-points may change the gradient by up to a quarter, or by 0.04 × 10²¹ V/m² where it is small.", "Where the asymmetry is near 1, Vzz's sign and axis say little."]}, "run_times": {"this_property": ["r²SCAN single point with electric field gradients, 2 runs (22 atoms): 24 s (390 k-points) and 35 s (192 k-points) on 16 vCPUs."]}}